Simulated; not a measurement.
{"series": "Interstitials at the Lomer edge dislocation (Ga core) in GaAs", "what_changes": "the defect", "about": "These values are gathered from the members' own records, and the series may have further members that aren't given here. A pair of members is compared in the methods that have both. The methods disagree on it if two put it in opposite orders, each by more than any stated margin, and it's otherwise too close to tell if one is within that margin. Signs are counted likewise. A percentage is null where the mean size is within the margin. Agreement between methods doesn't show that they're right.", "quantities": [{"quantity": "the binding energy at the best place found, with the Fermi level at mid-gap unless a note says otherwise, in eV (positive for attraction)", "methods_and_checks": ["Plane-wave PAW DFT, on periodic arrays of dislocations 1 to 4 nm apart. r²SCAN relaxed the structures, and the other methods are single points. This kind of calculation missed its small check against measurements. In Si, r²SCAN binds neutral O 44% and neutral B 90% more strongly than measured, and neutral Au 53% more weakly, though measurements average over sites. A weaker check of sites, mostly against images of nitride alloys, passed with 9 of 10: in eight cases in GaN, AlN and diamond (four from one experiment) r²SCAN puts the solute on the observed side of the core, as its size alone would, and in GaN it picks the dislocation that gathers more Al, but not the one that gathers more Mg. Binding energies in other hosts, and the charge levels, are unchecked."], "members": [{"member": "H", "note": "Its charge is +1 at the core and +1 in the perfect crystal. Its Fermi level is 47% of the way up the gap. In r²SCAN the clean cell would itself take up charge at that Fermi level, so the neutral line isn't the true reference there. Its record lists other doubts.", "r²SCAN": 1.59, "HSE06": 1.62, "dielectric-dependent r²SCAN hybrid": 1.64}, {"member": "Li", "note": "Its charge is +1 at the core and +1 in the perfect crystal. Its Fermi level is 47% of the way up the gap. In r²SCAN the clean cell would itself take up charge at that Fermi level, so the neutral line isn't the true reference there. Its record lists other doubts.", "dielectric-dependent r²SCAN hybrid": 0.7}, {"member": "Be", "note": "Its charge is 0 at the core and +2 in the perfect crystal. Its Fermi level is 47% of the way up the gap. In r²SCAN the clean cell would itself take up charge at that Fermi level, so the neutral line isn't the true reference there. Its record lists other doubts.", "r²SCAN": 1.49, "HSE06": 1.48, "dielectric-dependent r²SCAN hybrid": 1.48}, {"member": "O", "note": "Its Fermi level is 47% of the way up the gap. In r²SCAN the clean cell would itself take up charge at that Fermi level, so the neutral line isn't the true reference there. Its record lists other doubts.", "r²SCAN": 1.63, "HSE06": 1.59, "dielectric-dependent r²SCAN hybrid": 1.66}, {"member": "F", "note": "Its charge is +1 at the core and −1 in the perfect crystal. Its Fermi level is 47% of the way up the gap. In r²SCAN the clean cell would itself take up charge at that Fermi level, so the neutral line isn't the true reference there. Its record lists other doubts.", "r²SCAN": 1.8, "HSE06": 1.96, "dielectric-dependent r²SCAN hybrid": 1.91}, {"member": "Ni", "note": "Its charge is +1 at the core and 0 in the perfect crystal. Its Fermi level is 47% of the way up the gap. In r²SCAN the clean cell would itself take up charge at that Fermi level, so the neutral line isn't the true reference there. Its record lists other doubts."}, {"member": "Cu", "note": "Its charge is +1 at the core and +1 in the perfect crystal. Its Fermi level is 47% of the way up the gap. In r²SCAN the clean cell would itself take up charge at that Fermi level, so the neutral line isn't the true reference there. Its record lists other doubts.", "r²SCAN": 0.88, "HSE06": 0.81, "dielectric-dependent r²SCAN hybrid": 0.89}, {"member": "Zn", "note": "Its charge is +2 at the core and +2 in the perfect crystal. Its Fermi level is 47% of the way up the gap. In r²SCAN the clean cell would itself take up charge at that Fermi level, so the neutral line isn't the true reference there. Its record lists other doubts."}]}]}